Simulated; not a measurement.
{"formula": "Ti4FePd3", "space_group": "P4/mmm", "property": "magnetic ground state among collinear orders", "method": {"name": "r²SCAN", "program": "dft", "known_error": "On metals of V to Ni other than oxides and halides in our tests, it told rightly whether a magnet has a net moment or is an antiferromagnet in 82 of 96, made strong magnets' net moments 14% too large on average, and gave moments to 13 of 22 that have no magnetic order. Its competing phases and elements may have used any of our builds. Put on one zero, their energies agreed within 0.13 meV per atom in nine of ten, but about one magnetic run in fifty ended in another state."}, "notes": ["The moments are spins alone, and a site's is that within a sphere whose radius is about 0.4 of its atom's shortest bond.", "A label such as Ti1 counts that element's sites, in the structure's order.", "r²SCAN puts the magnetic metals Cr, Fe and Co too low in energy beside many of their compounds, so one that has been made can seem unstable, most of all where that element is among its competing phases.", "Plain r²SCAN's moments in the antiferromagnetic metals that we tested were about right where the measured ones are large, but 1 to 2 μB too high where those are about 2 μB or less. Plain r²SCAN also gives moments, small or large, to many metals that have no magnetic order."], "caution": "Some of these results are doubtful; see the notes after them.", "values": {"magnetic_order": "antiferromagnetic", "kind_of_order_is_decided_in_this_method": true, "net_moment_μB_per_formula_unit": 0.0, "site_moments_μB": {"Ti1": [0.46, -0.46], "Ti2": [0.69, -0.69], "Fe": [1.51, -1.51]}, "list_of_orders": [{"order": "the ground state's order (spins opposed in none of the Ti2–Ti2 pairs at 2.93 Å, all at 3.70 Å and none of the Fe–Ti2 pairs at 5.57 Å)", "energy_meV_per_magnetic_atom": -17.8}, {"order": "spins opposed in none of the Ti2–Ti2 pairs at 2.93 Å, all at 3.70 Å and half of the Fe–Ti2 pairs at 5.57 Å", "energy_meV_per_magnetic_atom": -11.3}, {"order": "spins opposed in none of the Ti2–Ti2 pairs at 2.93 Å, none at 3.70 Å and all of the Fe–Ti2 pairs at 5.57 Å", "energy_meV_per_magnetic_atom": -10.2}, {"order": "parallel spins", "energy_meV_per_magnetic_atom": 0}]}, "structure": {"cell": {"a": 2.896, "c": 14.267}, "sites": [["Ti", "2g", 0, 0, 0.105], ["Ti", "2g", 0, 0, 0.3684], ["Fe", "1c", 0.5, 0.5, 0], ["Pd", "1d", 0.5, 0.5, 0.5], ["Pd", "2h", 0.5, 0.5, 0.2335]], "relaxed_in": "r²SCAN", "starting_structure": "a calculated one from the Alexandria database"}, "ground_state": {"method": "r²SCAN", "program": "dft", "energy_above_hull_meV_per_atom": 14}, "notes_on_the_results": {"notes": ["By their coarse meshes of k-points, the list's energies can be several meV off.", "Spins are parallel out to 12.95 Å, and opposed in all of the Fe–Fe pairs at 14.27 Å and in none at 14.48 Å. The spins form alternating (001) layers, 14.3 Å apart.", "This is the lowest state found from 17 collinear starts. The list's distances and energies, per Fe, are from rougher runs with fewer k-points, on the structure relaxed from parallel spins. With the two compared states relaxed and with the full k-points, this state lies 30 meV per Fe below parallel spins. The list leaves out further states, from −9.9 up."]}}